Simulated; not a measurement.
{"formula": "Pd5Pt2In2", "space_group": "C2/m", "property": "electric field gradients and quadrupole couplings", "method": {"name": "r²SCAN", "program": "our DFT code", "known_error": "These runs use's own PAW data, which differ from the ground state's."}, "notes": ["The gradients are for atoms at rest. Vzz is the tensor's principal value of largest size. A coupling is the size of eQVzz/h, for the isotope's tabulated quadrupole moment Q (Stone, IAEA, INDC(NDS)-0833, 2021). A site's number counts its element's sites in the structure's order.", "Spin–orbit coupling is left out, which can move the gradients at and beside Pt and In. In our tests it moved some heavy elements' by next to nothing, and Bi's in Bi₂Se₃ by over half.", "We haven't compared a gradient at Pt with measurement, so the known error doesn't cover it."], "caution": "Some of these results are doubtful; see the notes after them.", "values": {"sites": {"Pd1": {"Vzz_1e21_V_per_m2": 3.98, "asymmetry": 0.66, "isotope": "105Pd", "quadrupole_coupling_size_MHz": 63.5, "highest_NQR_line_MHz": 17.8}, "Pd2": {"Vzz_1e21_V_per_m2": 3.9, "asymmetry": 0.99, "isotope": "105Pd", "quadrupole_coupling_size_MHz": 62.2, "highest_NQR_line_MHz": 16.5}, "Pd3": {"Vzz_1e21_V_per_m2": -3.47, "asymmetry": 0.95, "isotope": "105Pd", "quadrupole_coupling_size_MHz": 55.4, "highest_NQR_line_MHz": 14.8}, "Pt": {"Vzz_1e21_V_per_m2": -2.51, "asymmetry": 0.38, "Vzz_axis": "along a"}, "In": {"Vzz_1e21_V_per_m2": -3.92, "asymmetry": 0.37, "isotope": "115In", "quadrupole_coupling_size_MHz": 73.2, "highest_NQR_line_MHz": 12.1}}}, "structure": {"cell": {"a": 11.424, "b": 4.08, "c": 6.473, "beta": 107.29}, "sites": [["Pd", "2a", 0, 0, 0], ["Pd", "4i", 0.114, 0, 0.6629], ["Pd", "4i", 0.4407, 0, 0.6599], ["Pt", "4i", 0.3384, 0, 0.0057], ["In", "4i", 0.2178, 0, 0.311]], "relaxed_in": "r²SCAN", "starting_structure": "a calculated one from the Alexandria database"}, "ground_state": {"method": "r²SCAN", "program": "our DFT code", "energy_above_hull_meV_per_atom": 74, "magnetic_order": "none"}, "notes_on_the_results": {"notes": ["By Löwdin's projections in our DFT code, Pt's d orbitals hold 9.10 electrons, and dxy + dx²−y² − (dxz + dyz)/2 − dz² is +0.01, with z along the axis of Vzz. These counts move charge from anions to cations, so they compare only between sites with like neighbours, and to about 0.03 electron. A positive imbalance makes Vzz more positive, but uneven p orbitals, which aren't counted, often outweigh it.", "The gradient at Pd1, Pd2, Pd3 and Pt is what is left of large parts that cancel. In our repeats of gradients over 0.3 × 10²¹ V/m² that passed our other checks, our DFT code's and VASP's sizes differed by over a quarter at 3 of 36 sites of Pd.", "At Pd1, Pd2, Pd3 and In, a coarser mesh of k-points may change the gradient by up to a quarter, or by 0.04 × 10²¹ V/m² where it is small.", "Where the asymmetry is near 1, Vzz's sign and axis say little."]}, "run_times": {"this_property": ["Our DFT code, r²SCAN single point with electric field gradients (9 atoms, 2,880 k-points): 75 s on 16 vCPUs (Intel Xeon).", "Our DFT code, r²SCAN single point with electric field gradients on a coarser k-mesh as a check (9 atoms, 1,470 k-points): 2.6 min on 4 vCPUs (Intel Xeon).", "Our DFT code, r²SCAN single point (9 atoms, 672 k-points): 26 s on 16 vCPUs (Intel Xeon).", "Together these used 37 vCPU-minutes."]}}